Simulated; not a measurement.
{"material": "amorphous SiO₂/largely crystalline HfO₂ with an oxide layer of 75% Ho and 25% U", "family": "dipole layers between amorphous silica and largely crystalline hafnia", "design": {"dopant": "U", "codopant": "Ho", "share": 75}, "added_cations_1e14_per_cm2": {"Ho": 5.44, "U": 1.81}, "method": "Learned potentials made this structure. NEP89 quenched the two films, and PET-MAD relaxed them, and then, with every mass set to 25 u, melted the middle of the stack at 5000 K, held it at 3200 K for 4.5 ps, cooled it to 1400 K in 9 ps and then to 100 K, and relaxed it. r²SCAN in our DFT code at 500 eV (PAW, Γ point, dipole correction) then relaxed it for up to 12 steps, towards 0.12 eV/Å. Atoms tagged 0 stayed where the potentials put them, and those tagged 2 moved as one body. The undoped stacks' and crystalline oxides' values were calculated beforehand in our DFT code, with the same PAW files. A threshold shift is the vacuum step of a blank, which is the same stack with a layer of HfO₂, less this stack's. The learned potential is poor for open 4f shells, so it melted Y in place of Ho, and only the DFT relaxation tells the two apart. There Ho is trivalent, with its 4f electrons held in the core, so their levels are left out of the gap.", "check_against_measurements": "This method missed its check: for six elements, differences between mean shifts were 0.32 V off, where 0.25 was allowed and predicting no change gives 0.44. That supports a large change's direction, and not its size. The other quantities are unchecked. No measured shift was compared for Ho. No measured shift was compared for U.", "limits": "There is no silicon channel, gate metal or fixed charge, and the layer was put at the interface by hand. The potentials have no explicit long-range electrostatics. PET-MAD's energies favour large dipoles more than r²SCAN's do, so it probably exaggerates differences between layers. The slab's free faces can set its gap. The melt's height is fixed by an assumed volume for each oxide, which the added thickness mostly repeats.", "note": "This is one small glass. Its step scatters from glass to glass by 0.6 to 1.2 V, depending on the layer, so only the mean of many is a prediction. A state's shares are as our DFT code divides it among the atoms, and another division would give other shares.", "caution": "Some of these results are doubtful; see the notes after them.", "zero_of_the_shifts": "The blank only adds HfO₂ to HfO₂, which should shift nothing, yet its vacuum step lies 0.26 ± 0.05 V from that of the stack with no layer, for an unknown cause. So the zero of these shifts is unsure by about that much, and those from the blank were mostly more negative than the measured ones. This layer's mean shift is negative from the blank and positive from the stack with no layer, so the calculation doesn't show which way it moves a threshold.", "threshold_shift_of_all_cells_V": {"mean": -0.225, "standard_error": 0.073, "cells": 126, "mean_from_the_stack_with_no_layer": 0.042}, "r2SCAN": {"vacuum_step_hafnia_less_silica_eV": -2.088, "slab_gap_eV": 0.652, "highest_filled_state_shares": {"Si": 0.02, "O": 0.96, "Hf": 0.0, "Ho": 0.02, "U": 0.0}, "lowest_empty_state_shares": {"Si": 0.0, "O": 0.08, "Hf": 0.0, "Ho": 0.0, "U": 0.91}, "threshold_shift_V": -0.054, "largest_force_left_eV_per_angstrom": 0.083, "dopants": {"Ho": {"effective_coordination_number": 5.41, "oxygen_bond_angstrom": 2.258, "share_of_its_oxygens_on_Si": 0.52, "share_of_its_oxygens_on_Hf": 0.45}, "U": {"effective_coordination_number": 3.71, "oxygen_bond_angstrom": 1.996, "share_of_its_oxygens_on_Si": 0.38, "share_of_its_oxygens_on_Hf": 0.5}}, "Si_O_Si_bridges": 39, "oxygens_on_one_Si": 18, "O_O_bonds": 0}, "structure_from_the_learned_potentials": {"cell_angstrom": [10.5, 10.5, 30.0], "elements": "Si Si O O O Si O Si Si O O Si O O Si O O O O O O Si O O Si Si Si Si O O O Si O O O O Si O Si O O O O O Si O O O Si O O Si O Si O O Si O O O Si O Si O O O O O Si O Si O Hf O Hf O O O O O O O O O Hf Hf Hf Hf O O O O O O O Hf Hf Hf O O O O O Hf Hf O O O O Hf O Hf O O O Hf O Hf Hf O Hf O O Hf O O O O Hf Hf Hf O Hf O O O O O Hf O Hf O O O Ho O O O O O O O U O O Ho O Ho Ho O U Ho Ho O O O O", "tags": "11010011101110000100101101000010011000100000001101111100010111110011101111111111112121212122211211222122222122221212212212121221212111212111122211111111111111111111111", "positions_angstrom": [[0.744, 4.212, 13.261], [5.682, 7.479, 9.733], [6.332, 1.3, 5.438], [8.82, 8.946, 11.945], [5.314, 8.679, 8.646], [4.929, 1.329, 6.292], [4.448, 5.249, 12.84], [7.081, 3.378, 10.43], [1.613, 0.121, 14.437], [9.841, 3.925, 7.165], [6.535, 4.715, 11.216], [8.464, 9.479, 13.46], [0.766, 3.634, 11.722], [1.359, 10.039, 5.685], [8.41, 9.022, 7.632], [3.289, 8.158, 5.865], [5.456, 6.79, 6.661], [5.638, 2.588, 10.083], [3.045, 9.826, 7.878], [9.927, 9.384, 7.203], [4.409, 6.57, 10.213], [8.284, 3.799, 7.627], [2.929, 2.599, 10.373], [5.452, 1.382, 14.728], [10.483, 0.13, 6.33], [3.63, 6.62, 13.248], [7.74, 1.018, 6.213], [6.879, 6.454, 7.356], [4.402, 2.863, 6.372], [0.426, 1.409, 7.2], [6.848, 9.03, 13.52], [3.821, 6.833, 6.644], [3.861, 0.31, 5.602], [0.938, 1.047, 13.36], [8.669, 10.474, 17.087], [8.003, 7.577, 7.027], [0.567, 2.962, 7.592], [3.082, 6.84, 8.123], [1.619, 3.555, 10.295], [7.867, 2.301, 7.199], [8.279, 9.181, 9.224], [9.19, 0.723, 5.459], [6.716, 6.516, 8.975], [3.444, 5.372, 6.018], [4.472, 10.071, 8.651], [1.948, 3.514, 7.017], [6.341, 8.057, 11.078], [4.27, 0.256, 10.125], [2.856, 9.693, 6.248], [0.578, 5.752, 13.739], [6.164, 3.707, 13.721], [3.351, 5.761, 9.289], [7.936, 2.49, 11.384], [9.507, 3.469, 15.475], [8.104, 3.951, 9.219], [0.556, 2.949, 9.21], [3.469, 4.04, 6.967], [0.755, 9.134, 18.388], [7.447, 10.14, 6.994], [0.148, 8.183, 10.516], [6.078, 4.954, 12.734], [4.344, 1.681, 12.324], [6.298, 7.781, 12.658], [2.416, 6.834, 12.299], [3.98, 4.497, 8.472], [5.157, 0.792, 7.826], [2.076, 5.098, 10.028], [8.578, 0.524, 13.675], [4.339, 1.81, 10.681], [7.414, 4.981, 6.931], [9.478, 9.292, 10.421], [9.97, 0.3, 10.499], [7.446, 3.873, 20.164], [0.989, 7.09, 16.627], [7.626, 0.423, 20.503], [9.342, 3.71, 20.992], [2.762, 0.271, 19.82], [5.831, 2.976, 20.971], [5.258, 8.884, 15.805], [0.477, 1.496, 18.617], [4.019, 4.502, 19.719], [9.581, 0.21, 20.764], [2.337, 9.56, 24.553], [3.261, 6.001, 17.484], [2.335, 2.876, 23.028], [1.914, 7.581, 18.549], [5.835, 8.125, 23.033], [7.824, 5.253, 17.139], [4.085, 6.722, 22.547], [5.378, 7.202, 18.69], [9.337, 9.556, 24.558], [7.585, 9.244, 22.741], [2.335, 1.5, 24.5], [9.212, 7.414, 20.76], [9.432, 8.526, 14.365], [4.087, 0.211, 24.125], [4.082, 2.087, 20.238], [9.184, 1.674, 17.591], [2.336, 6.75, 24.503], [0.586, 9.243, 22.738], [0.588, 6.722, 22.546], [7.964, 1.981, 19.276], [0.585, 3.993, 22.735], [5.836, 2.877, 23.028], [7.587, 0.209, 24.126], [2.333, 4.308, 24.554], [7.584, 6.724, 22.547], [1.037, 5.963, 19.439], [4.084, 1.472, 22.544], [7.586, 5.46, 24.126], [0.588, 1.472, 22.542], [9.336, 2.876, 23.027], [5.507, 0.584, 20.335], [5.837, 4.305, 24.557], [8.676, 5.289, 19.12], [4.085, 5.46, 24.128], [7.587, 1.472, 22.543], [7.494, 7.354, 19.605], [0.586, 5.459, 24.125], [9.336, 6.747, 24.5], [0.925, 0.957, 20.447], [4.086, 3.994, 22.74], [3.061, 7.715, 20.284], [9.336, 8.126, 23.032], [2.118, 3.803, 14.06], [4.089, 9.246, 22.736], [9.336, 1.496, 24.496], [10.417, 2.321, 16.113], [2.337, 8.126, 23.03], [4.731, 7.287, 16.688], [0.587, 0.211, 24.124], [9.853, 3.491, 13.853], [4.574, 6.264, 20.49], [4.023, 2.273, 18.245], [5.835, 9.554, 24.562], [1.733, 3.956, 16.996], [9.336, 4.306, 24.555], [2.2, 2.562, 20.938], [4.567, 4.181, 17.799], [6.506, 5.643, 20.5], [10.147, 5.635, 20.646], [5.837, 1.494, 24.495], [7.586, 3.994, 22.738], [5.833, 6.745, 24.503], [2.15, 0.339, 17.455], [8.132, 7.234, 17.607], [3.386, 6.593, 14.895], [0.871, 10.145, 15.825], [8.114, 3.19, 16.327], [2.974, 0.877, 15.122], [5.776, 7.993, 21.0], [6.517, 4.069, 18.297], [4.258, 2.736, 14.189], [6.839, 6.347, 13.16], [4.09, 3.801, 15.819], [0.631, 7.909, 12.62], [5.988, 5.724, 16.434], [4.534, 9.891, 14.181], [4.642, 9.287, 19.582], [7.296, 9.322, 19.428], [1.685, 5.385, 15.883], [9.736, 8.732, 16.592], [9.677, 1.598, 12.162], [4.707, 7.869, 13.059], [9.688, 5.017, 16.044], [2.256, 9.284, 13.727], [3.386, 8.823, 17.721]]}, "structure_after_r2SCAN": {"cell_angstrom": [10.5, 10.5, 30.0], "elements": "Si Si O O O Si O Si Si O O Si O O Si O O O O O O Si O O Si Si Si Si O O O Si O O O O Si O Si O O O O O Si O O O Si O O Si O Si O O Si O O O Si O Si O O O O O Si O Si O Hf O Hf O O O O O O O O O Hf Hf Hf Hf O O O O O O O Hf Hf Hf O O O O O Hf Hf O O O O Hf O Hf O O O Hf O Hf Hf O Hf O O Hf O O O O Hf Hf Hf O Hf O O O O O Hf O Hf O O O Ho O O O O O O O U O O Ho O Ho Ho O U Ho Ho O O O O", "tags": "11010011101110000100101101000010011000100000001101111100010111110011101111111111112121212122211211222122222122221212212212121221212111212111122211111111111111111111111", "positions_angstrom": [[0.674, 4.306, 13.193], [5.674, 7.477, 9.718], [6.332, 1.3, 5.438], [8.799, 8.872, 11.912], [5.314, 8.679, 8.646], [4.929, 1.329, 6.292], [4.388, 5.279, 12.81], [7.062, 3.415, 10.422], [1.562, 0.212, 14.354], [9.841, 3.925, 7.165], [6.464, 4.765, 11.154], [8.432, 9.487, 13.388], [0.745, 3.678, 11.687], [1.359, 10.039, 5.685], [8.41, 9.022, 7.632], [3.289, 8.158, 5.865], [5.456, 6.79, 6.661], [5.633, 2.579, 10.104], [3.045, 9.826, 7.878], [9.927, 9.384, 7.203], [4.411, 6.564, 10.215], [8.284, 3.799, 7.627], [2.929, 2.616, 10.425], [5.36, 1.46, 14.746], [10.483, 0.13, 6.33], [3.569, 6.668, 13.166], [7.74, 1.018, 6.213], [6.879, 6.454, 7.356], [4.402, 2.863, 6.372], [0.426, 1.409, 7.2], [6.807, 9.072, 13.472], [3.821, 6.833, 6.644], [3.861, 0.31, 5.602], [0.925, 1.196, 13.311], [8.581, 10.545, 16.961], [8.003, 7.577, 7.027], [0.567, 2.962, 7.592], [3.082, 6.84, 8.123], [1.617, 3.567, 10.281], [7.867, 2.301, 7.199], [8.279, 9.181, 9.224], [9.19, 0.723, 5.459], [6.716, 6.516, 8.975], [3.444, 5.372, 6.018], [4.472, 10.071, 8.651], [1.948, 3.514, 7.017], [6.324, 8.083, 11.055], [4.249, 0.252, 10.122], [2.856, 9.693, 6.248], [0.493, 5.855, 13.642], [6.098, 3.72, 13.638], [3.353, 5.765, 9.282], [7.912, 2.602, 11.44], [9.448, 3.554, 15.375], [8.104, 3.951, 9.219], [0.556, 2.949, 9.21], [3.469, 4.04, 6.967], [0.651, 9.227, 18.301], [7.447, 10.14, 6.994], [0.164, 8.215, 10.49], [6.021, 4.995, 12.671], [4.35, 1.595, 12.325], [6.259, 7.813, 12.626], [2.374, 6.891, 12.2], [3.98, 4.497, 8.472], [5.157, 0.792, 7.826], [2.072, 5.103, 10.01], [8.573, 0.536, 13.54], [4.334, 1.795, 10.672], [7.414, 4.981, 6.931], [9.465, 9.287, 10.408], [9.92, 0.303, 10.54], [7.326, 3.917, 20.001], [0.916, 7.212, 16.479], [7.508, 0.481, 20.342], [9.228, 3.751, 20.818], [2.676, 0.3, 19.661], [5.715, 3.009, 20.798], [5.127, 8.972, 15.666], [0.394, 1.54, 18.461], [3.888, 4.557, 19.572], [9.458, 0.268, 20.596], [2.224, 9.582, 24.381], [3.132, 6.055, 17.356], [2.222, 2.898, 22.855], [1.807, 7.682, 18.43], [5.722, 8.146, 22.861], [7.714, 5.338, 16.994], [3.972, 6.743, 22.375], [5.25, 7.27, 18.538], [9.224, 9.578, 24.386], [7.472, 9.265, 22.568], [2.222, 1.522, 24.328], [9.106, 7.454, 20.601], [9.384, 8.566, 14.335], [3.974, 0.232, 23.953], [3.968, 2.101, 20.093], [9.096, 1.739, 17.461], [2.223, 6.772, 24.33], [0.473, 9.265, 22.565], [0.475, 6.744, 22.374], [7.838, 2.041, 19.109], [0.472, 4.015, 22.562], [5.722, 2.898, 22.855], [7.474, 0.231, 23.954], [2.22, 4.33, 24.382], [7.471, 6.745, 22.375], [0.89, 6.034, 19.226], [3.971, 1.494, 22.371], [7.473, 5.482, 23.954], [0.475, 1.493, 22.37], [9.223, 2.897, 22.855], [5.388, 0.613, 20.185], [5.724, 4.326, 24.384], [8.55, 5.339, 18.969], [3.972, 5.482, 23.956], [7.474, 1.493, 22.371], [7.378, 7.414, 19.464], [0.473, 5.481, 23.953], [9.223, 6.768, 24.328], [0.818, 0.967, 20.28], [3.973, 4.016, 22.567], [2.933, 7.786, 20.158], [9.223, 8.147, 22.859], [2.028, 3.923, 14.042], [3.976, 9.268, 22.564], [9.223, 1.517, 24.324], [10.338, 2.392, 15.995], [2.224, 8.148, 22.858], [4.608, 7.367, 16.533], [0.474, 0.232, 23.951], [9.77, 3.598, 13.76], [4.461, 6.317, 20.333], [3.912, 2.307, 18.093], [5.722, 9.576, 24.389], [1.738, 3.975, 16.85], [9.223, 4.328, 24.382], [2.082, 2.584, 20.771], [4.439, 4.207, 17.685], [6.379, 5.688, 20.336], [10.037, 5.676, 20.469], [5.724, 1.516, 24.322], [7.473, 4.016, 22.565], [5.72, 6.767, 24.33], [2.103, 0.402, 17.33], [8.07, 7.312, 17.482], [3.283, 6.656, 14.803], [0.813, 10.214, 15.728], [8.031, 3.309, 16.178], [2.933, 0.935, 15.055], [5.655, 8.033, 20.836], [6.395, 4.142, 18.126], [4.205, 2.783, 14.091], [6.783, 6.373, 13.136], [4.096, 3.866, 15.677], [0.606, 7.964, 12.568], [5.923, 5.864, 16.27], [4.463, 9.979, 14.023], [4.534, 9.325, 19.447], [7.176, 9.371, 19.294], [1.578, 5.465, 15.828], [9.656, 8.81, 16.511], [9.659, 1.667, 12.107], [4.662, 7.906, 13.005], [9.696, 5.083, 15.983], [2.215, 9.394, 13.615], [3.273, 8.896, 17.589]]}, "notes_on_the_results": {"known_limit": "Where our DFT code holds a lanthanide's 4f shell in the core, it uses pslibrary's PAW files with an added f projector. That projector was set by agreement with VASP, so a repeat in VASP isn't wholly independent. "}, "run_times": ["melt and quench of 2 cells with the learned potential PET-MAD, 64 runs (167 atoms): 2,405 to 5,706 s each on 4 vCPUs (AMD EPYC, Intel Xeon).", "r²SCAN relaxation in our DFT code, 128 runs (167 atoms): 357 to 2,439 s each on 16 vCPUs (AMD EPYC, Intel Xeon).", "HSE06 single point in our DFT code, 4 runs (167 atoms): 671 to 1,507 s each on 16 vCPUs (AMD EPYC, Intel Xeon)."]}